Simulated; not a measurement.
{"formula": "Ca2Ag3Zn4In", "space_group": "P-4m2", "property": "optical response and colour of a metal", "method": {"name": "r²SCAN", "program": "dft", "known_error": "In our tests on 21 metals, its reflectance near 633 nm missed the measured one by 4 percentage points in the median, but by 19 to 28 in copper, TiN and AuAl₂, and in an earlier test by 38 in VN."}, "notes": ["The spectrum is that of independent particles, without local fields or spin–orbit coupling. The free electrons' damping isn't calculated, but taken as 0.1 eV. The transitions between bands are smeared by 0.1 eV, and their lifetimes, which would smooth peaks and dips, are left out.", "A reflectance is a flat surface's at normal incidence, and the colour is that of its mirror reflection in daylight. They and ε are means over polarisations. The film is free-standing and has that mean ε, and the sunlight is AM1.5G. The sphere is far smaller than the wavelength, and a value for a range is a mean over photon energy.", "r²SCAN puts the filled d bands of Ag too high, so any transitions from them begin too low, in a true metal by some tenths of an eV.", "The lowest plasmon is taken as the first energy at which ε₁ rises through zero with an ε₂ under 2, or under 5 if that zero is sharp. The strongest peak of energy loss can lie far higher. Over 8 eV ε₁ often grazes zero, so the plasmon can be many eV wide, and another zero could have counted. Its energy hasn't been tested against measurement."], "values": {"unscreened_plasma_energy_of_free_electrons_eV": 5.71, "least_unscreened_plasma_energy_over_polarisations_eV": 3.99, "polarisation_of_plasmon_and_onset": "across c", "lowest_plasmon_eV": 10.31, "interband_onset_eV": null, "reflectance_percent": {"450 nm": 70, "550 nm": 81, "633 nm": 84, "650 nm": 84}, "permittivity_at_633_nm": {"ε1": -19, "ε2": 8.3}, "interband_ε2": {"0.5 eV": 126, "0.75 eV": 53, "1 eV": 26, "1.25 eV": 22, "1.5 eV": 20, "2 eV": 7.3, "3 eV": 4.6, "5 eV": 4.1}, "plasmonic_quality_−ε1/ε2_at_633_nm": 2.3, "colour_CIELAB": {"L*": 92, "a*": -1, "b*": 9, "C*": 9}, "sunlight_absorbed_by_an_opaque_piece_percent": 20, "daylight_through_a_10_nm_film_percent": 40, "width_of_hyperbolic_range_eV": 0.0, "absorption_of_a_small_sphere_in_water_um2_per_um3": {"400 to 700 nm": 28, "700 to 1350 nm": 2.5}, "mean_interband_ε2_from_800_to_2500_nm": 41}, "structure": {"cell": {"a": 4.217, "c": 11.64}, "sites": [["Ca", "2g", 0, 0.5, 0.253], ["Ag", "1a", 0, 0, 0], ["Ag", "2g", 0, 0.5, 0.6343], ["Zn", "1c", 0.5, 0.5, 0.5], ["Zn", "1d", 0, 0, 0.5], ["Zn", "2g", 0, 0.5, 0.8521], ["In", "1b", 0.5, 0.5, 0]], "relaxed_in": "r²SCAN", "starting_structure": "a calculated one from the Alexandria database"}, "ground_state": {"method": "r²SCAN", "program": "dft", "energy_above_hull_meV_per_atom": 74, "magnetic_order": "none"}, "notes_on_the_results": {"notes": ["The free electrons' plasma energy is 5.71 eV (6.4 across c and 4.0 along c). The plasmon is given for light polarised across c, where the crystal conducts best. With the transitions between bands, the lowest plasmon lies at 10.31 eV, where that polarisation's ε₁ rises through zero and ε₂, with the free electrons' part, is 0.96.", "Up to 8 eV, the mean ε₂ of the transitions between bands has a local peak of 5.3 at 4.0 eV. For light polarised across c, the ε₂ of the transitions between bands is already over 1 at 0.3 eV, the lowest energy that is looked at, so no onset is given. A clear window, in which it stays under 1 just above the plasmon, is looked for only where the plasmon lies under 5 eV.", "The absorption of a small sphere of it in water has no strong, clear peak between 0.5 and 5 eV, but rises to 108 μm² per μm³ by 5 eV. The sphere's plasmon needs ε₁ near −3.5 and a small ε₂."]}, "run_times": {"this_property": ["r²SCAN single point with independent-particle optics (10 atoms, 300 k-points, 75-point k-mesh for the optics, 144 bands, k·p interpolation between the k-points): 66 s on 4 vCPUs (AMD EPYC)."]}}